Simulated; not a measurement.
{"formula": "Ca2Pd5Bi3", "space_group": "Cmc2_1", "property": "electric field gradients and quadrupole couplings", "method": {"name": "r²SCAN", "program": "our DFT code", "known_error": "In our tests on 74 crystals, 83 quadrupole couplings of various elements lay typically 10% from the measured ones, and within 25% four times in five, though small ones can be far off."}, "notes": ["The gradients are for atoms at rest. Vzz is the tensor's principal value of largest size. A coupling is the size of eQVzz/h, for the isotope's tabulated quadrupole moment Q (Stone, IAEA, INDC(NDS)-0833, 2021, and for Bi arXiv:2503.19488). A site's number counts its element's sites in the structure's order. The gradients are calculated with harder PAW data than usual, which can change the gradients at elements other than Bi by about a tenth.", "Spin–orbit coupling is left out, which can move the gradients at and beside Bi. In our tests it moved some heavy elements' by next to nothing, and Bi's in Bi₂Se₃ by over half."], "caution": "Some of these results are doubtful; see the notes after them.", "values": {"sites": {"Ca1": {"Vzz_1e21_V_per_m2": 1.63, "asymmetry": 0.1, "isotope": "43Ca", "quadrupole_coupling_size_MHz": 1.61, "highest_NQR_line_MHz": 0.345}, "Ca2": {"Vzz_1e21_V_per_m2": -0.9, "asymmetry": 1.0, "isotope": "43Ca", "quadrupole_coupling_size_MHz": 0.891, "highest_NQR_line_MHz": 0.171}, "Pd1": {"Vzz_1e21_V_per_m2": 1.35, "asymmetry": 0.33, "isotope": "105Pd", "quadrupole_coupling_size_MHz": 21.5, "highest_NQR_line_MHz": 6.33}, "Pd2": {"Vzz_1e21_V_per_m2": 2.86, "asymmetry": 0.4, "isotope": "105Pd", "quadrupole_coupling_size_MHz": 45.7, "highest_NQR_line_MHz": 13.3}, "Pd3": {"Vzz_1e21_V_per_m2": 9.19, "asymmetry": 0.02, "isotope": "105Pd", "quadrupole_coupling_size_MHz": 147, "highest_NQR_line_MHz": 44.0}, "Pd4": {"Vzz_1e21_V_per_m2": -0.39, "asymmetry": 0.31, "isotope": "105Pd", "quadrupole_coupling_size_MHz": 6.22, "highest_NQR_line_MHz": 1.83}, "Pd5": {"Vzz_1e21_V_per_m2": -5.84, "asymmetry": 0.62, "isotope": "105Pd", "quadrupole_coupling_size_MHz": 93.2, "highest_NQR_line_MHz": 26.3}, "Bi1": {"Vzz_1e21_V_per_m2": -46.0, "asymmetry": 0.62, "Vzz_axis": "at 50° to its shortest bond (to Pd)", "isotope": "209Bi", "quadrupole_coupling_size_MHz": 469, "highest_NQR_line_MHz": 75.7}, "Bi2": {"Vzz_1e21_V_per_m2": 18.5, "asymmetry": 0.03, "Vzz_axis": "along b", "isotope": "209Bi", "quadrupole_coupling_size_MHz": 188, "highest_NQR_line_MHz": 31.4}, "Bi3": {"Vzz_1e21_V_per_m2": -26.0, "asymmetry": 0.43, "Vzz_axis": "towards a neighbouring Pd", "isotope": "209Bi", "quadrupole_coupling_size_MHz": 266, "highest_NQR_line_MHz": 43.6}}}, "structure": {"cell": {"a": 4.375, "b": 25.947, "c": 7.616}, "sites": [["Ca", "4a", 0, 0.0189, 0], ["Ca", "4a", 0, 0.3174, 0.0466], ["Pd", "4a", 0, 0.1248, 0.1886], ["Pd", "4a", 0, 0.2025, 0.8811], ["Pd", "4a", 0, 0.2318, 0.3087], ["Pd", "4a", 0, 0.3845, 0.4441], ["Pd", "4a", 0, 0.4628, 0.1861], ["Bi", "4a", 0, 0.1063, 0.71], ["Bi", "4a", 0, 0.2921, 0.6096], ["Bi", "4a", 0, 0.434, 0.8044]], "relaxed_in": "r²SCAN", "starting_structure": "a calculated one from the Alexandria database"}, "ground_state": {"method": "r²SCAN", "program": "our DFT code", "energy_above_hull_meV_per_atom": 34, "magnetic_order": "none"}, "notes_on_the_results": {"notes": ["By Löwdin's projections, Bi1's p orbital along the axis of Vzz holds 1.33 electrons, and the two across it 1.11 each on average; Bi2's p orbital along the axis of Vzz holds 1.08 electrons, and the two across it 1.15 each on average; Bi3's p orbital along the axis of Vzz holds 1.26 electrons, and the two across it 1.15 each on average. These counts move charge from anions to cations, so they compare only between sites with like neighbours, and to about 0.03 electron. In our tests such counts followed large changes of a gradient, but not always those of about 10%.", "The gradient at Pd1, Pd2, Pd3, Pd4 and Pd5 is what is left of large parts that cancel. In our repeats of gradients over 0.3 × 10²¹ V/m² that passed our other checks, our DFT code's and VASP's sizes differed by over a quarter at 3 of 36 sites of Pd and 12 of 55 of Pt.", "At Ca1, Ca2, Pd1, Pd2, Pd3, Pd4 and Pd5, a coarser mesh of k-points may change the gradient by up to a quarter, or by 0.04 × 10²¹ V/m² where it is small.", "Where the asymmetry is near 1, Vzz's sign and axis say little."]}, "run_times": {"this_property": ["Our DFT code, r²SCAN single point with electric field gradients, 2 runs (20 atoms, 800 eV cutoff): 5.1 min (288 k-points) and 9.2 min (450 k-points) on 16 vCPUs (Intel Xeon).", "Our DFT code, r²SCAN single point (20 atoms, 288 k-points): 2.1 min on 16 vCPUs (Intel Xeon).", "Together these used 4.4 vCPU-hours."]}}